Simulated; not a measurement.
{"formula": "LiBa3US6", "space_group": "R-3c", "property": "magnetic ground state among collinear orders", "method": {"name": "r²SCAN+rVV10", "program": "dft", "known_error": "On compounds of Ce, Yb and the actinides in our tests, it told rightly whether a magnet has a net moment or is an antiferromagnet in 29 of 41, and gave moments to 30 of 43 that have no magnetic order. Its competing phases and elements may have used any of our builds. Put on one zero, their energies agreed within 0.13 meV per atom in nine of ten, but about one magnetic run in fifty ended in another state."}, "notes": ["The moments are spins alone, and a site's is that within a sphere whose radius is about 0.4 of its atom's shortest bond.", "The values with spin–orbit coupling rest on a further run, with no atom moved and the spins started along c. All the others leave it out. A small change in an actinide's spin doesn't show that the coupling matters little.", "A partly filled 5f shell has several states in r²SCAN, and a calculation can end in one that is up to 0.1 eV per atom above the lowest, with another gap and another ranking of the magnetic orders.", "The moments on uranium are the spins alone, without the orbital moment, which opposes the spin and is usually as large or larger. The real moments on uranium, and their order, may be quite different, or they may vanish.", "r²SCAN puts the filled 5f levels of uranium too high and the empty ones too low, so the real gap may be much wider than r²SCAN's.", "With spin–orbit coupling a gap in r²SCAN+rVV10 is usually too narrow, so it needn't be nearer the real one than the gap without."], "caution": "Some of these results are doubtful; see the notes after them.", "structure": {"cell": {"a": 12.207, "c": 13.884}, "sites": [["Li", "6a", 0, 0, 0.25], ["Ba", "18e", 0.3741, 0, 0.25], ["U", "6b", 0, 0, 0], ["S", "36f", 0.0261, 0.1835, 0.3884]], "relaxed_in": "r²SCAN+rVV10", "starting_structure": "a guess, made by putting other elements into another crystal's structure, and relaxing or resizing it with learned potentials"}, "values": {"magnetic_order": "antiferromagnetic", "kind_of_order_is_decided_in_this_method": true, "net_moment_μB_per_formula_unit": 0.0, "site_moments_μB": {"U": [1.16, -1.16], "S": [0.04, -0.04]}, "with_spin_orbit": {"sizes_of_spin_moments_μB": {"U": 1.07}}, "without_it_on_the_same_k_points": {"sizes_of_spin_moments_μB": {"U": 1.16}}, "list_of_orders": [{"order": "spins opposed in all of the U–U pairs at 6.94 Å and 1/3 at 7.42 Å", "energy_meV_per_magnetic_atom": -1.1}, {"order": "the ground state's order (spins opposed in all of the U–U pairs at 6.94 Å and all at 7.42 Å)", "energy_meV_per_magnetic_atom": -1.0}, {"order": "spins opposed in none of the U–U pairs at 6.94 Å and 2/3 at 7.42 Å", "energy_meV_per_magnetic_atom": -1.0}, {"order": "spins opposed in half of the U–U pairs at 6.94 Å and half at 7.42 Å", "energy_meV_per_magnetic_atom": -0.8}, {"order": "parallel spins", "energy_meV_per_magnetic_atom": 0}]}, "ground_state": {"method": "r²SCAN+rVV10", "program": "dft", "energy_above_hull_meV_per_atom": 0}, "notes_on_the_results": {"notes": ["By their coarse meshes of k-points, the list's energies can be several meV off.", "Spins are opposed in all of the U–U pairs at 6.94 Å and in all at 7.42 Å. The spins form alternating (101) layers, 4.2 Å apart. With its spins parallel, the net moment is 1.00 μB per formula unit, which counts the spin outside the spheres too.", "This is the lowest state found from six collinear starts. The list's distances and energies, per U, are from rougher runs with fewer k-points, on the structure relaxed from parallel spins. With the full k-points, and relaxed only where that promised a gain, this state lies 1.0 meV per U below parallel spins. Relaxing this order promised next to no gain, so its structure is the one to which the parallel start relaxed. The order that is lowest in the list has no final run to set against this one, so the pattern of the opposed spins is in doubt. The list leaves out the state without moments, which lies at +645."]}}